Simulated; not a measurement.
{"formula": "K2Y2ZrS6", "space_group": "C2/m", "property": "electric field gradients and quadrupole couplings", "method": {"name": "r²SCAN+rVV10", "program": "dft", "known_error": "In our tests on 74 crystals, 83 quadrupole couplings of various elements lay typically 10% from the measured ones, and within 25% four times in five, though small ones can be far off."}, "notes": ["The gradients are for atoms at rest. Vzz is the tensor's principal value of largest size. A coupling is the size of eQVzz/h, for the isotope's tabulated quadrupole moment Q (Stone, IAEA, INDC(NDS)-0833, 2021). A site's number counts its element's sites in the structure's order.", "The remaining notes are on the crystal's structure and ground state.", "The gap in r²SCAN+rVV10 is typically 20 to 30% too narrow, by our tests."], "values": {"sites": {"K": {"Vzz_1e21_V_per_m2": -1.79, "asymmetry": 0.12, "Vzz_axis": "at 47° to its shortest bond (to S)", "isotope": "39K", "quadrupole_coupling_size_MHz": 2.6, "highest_NQR_line_MHz": 1.31}, "Y": {"Vzz_1e21_V_per_m2": 1.92, "asymmetry": 0.16}, "Zr": {"Vzz_1e21_V_per_m2": -1.05, "asymmetry": 0.22, "isotope": "91Zr", "quadrupole_coupling_size_MHz": 4.49, "highest_NQR_line_MHz": 1.33}, "S1": {"Vzz_1e21_V_per_m2": 0.83, "asymmetry": 0.16, "isotope": "33S", "quadrupole_coupling_size_MHz": 1.39, "highest_NQR_line_MHz": 0.7}, "S2": {"Vzz_1e21_V_per_m2": 1.27, "asymmetry": 0.29, "isotope": "33S", "quadrupole_coupling_size_MHz": 2.14, "highest_NQR_line_MHz": 1.08}}}, "structure": {"cell": {"a": 6.783, "b": 11.664, "c": 7.738, "beta": 107.35}, "sites": [["K", "4g", 0, 0.17, 0], ["Y", "4h", 0, 0.3337, 0.5], ["Zr", "2c", 0, 0, 0.5], ["S", "4i", 0.2483, 0, 0.3029], ["S", "8j", 0.2263, 0.1589, 0.698]], "relaxed_in": "r²SCAN+rVV10", "starting_structure": "a calculated one from the Alexandria database"}, "ground_state": {"method": "r²SCAN+rVV10", "program": "dft", "energy_above_hull_meV_per_atom": 0, "magnetic_order": "none"}, "run_times": {"this_property": ["r²SCAN+rVV10 single point with electric field gradients (11 atoms, 180 k-points): 14 s on 16 vCPUs (Intel Xeon)."]}}